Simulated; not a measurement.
{"formula": "RbH2I3O9", "space_group": "P1", "property": "relaxed structure and formation energy", "method": {"name": "r²SCAN", "program": "our DFT code", "known_error": "On oxides and halides in our tests, it missed measured formation enthalpies by 0.07 eV per atom and volumes by 1% on average. Its competing phases and elements may have used any of our builds. Put on one zero, their energies agreed within 0.13 meV per atom in nine of ten, but about one magnetic run in fifty ended in another state."}, "notes": ["The values with spin–orbit coupling rest on a further run, with no atom moved. All the others leave it out. In our tests on six compounds, our DFT code and VASP differed by 0.01 eV per atom on average in the coupling's effect on the formation energy.", "The hull is built from a list of measured and predicted phases of these elements, in the same method. Most of those were relaxed by a learned potential and then loosely by DFT, which in a few left the potential's cell as it was.", "A label such as Rb1 counts that element's sites, in the structure's order.", "The formation energy is relative to bcc Rb, H₂ molecules, solid I₂ and O₂ molecules.", "Our list of phases has no other structure of this formula, so none was compared.", "The gap in r²SCAN is typically 20 to 30% too narrow, by our tests."], "values": {"formation_energy_eV_per_atom": -0.661, "energy_above_hull_meV_per_atom": 0, "cohesive_energy_eV_per_atom": 2.98, "band_gap_eV": 3.99, "gap_is_direct": true, "least_direct_gap_eV": 3.99, "density_g_per_cm3": 4.48, "volume_Å3_per_atom": 15.11, "magnetic_order": "none", "formation_energy_with_spin_orbit_eV_per_atom": -0.649, "band_gap_with_spin_orbit_eV": 3.89, "least_direct_gap_with_spin_orbit_eV": 3.89, "dimensions_of_bonding": 3, "is_polar": true, "nearest_neighbours_Å": {"H–O": 1.0, "I–O": 1.79, "Rb–O": 2.88}, "neighbours": {"Rb1 and Rb2": "10 O at 2.88 to 3.49 Å [1 more O at 3.89 to 3.97 Å]", "H1, H3 and H4": "1 O at 1.00 to 1.01 Å, facing 1 O at 1.63 to 1.72 Å (O–H···O 169 to 173°)", "H2": "1 O at 1.00 Å, facing 1 O at 1.75 Å (O–H···O 179°)", "I1, I2 and I6": "4 O (3 at 1.79 to 1.93 and 1 at 2.42 to 2.49 Å) [IO₃ trigonal pyramid]", "I3 and I4": "3 O at 1.81 to 1.83 Å [IO₃ trigonal pyramid]", "I5": "4 O (3 at 1.79 to 1.93 and 1 at 2.37 Å) [IO₃ trigonal pyramid]", "O1, O6 and O18": "1 I at 1.79 to 1.81 Å and 2 Rb at 3.07 to 3.18 Å", "O2 and O4": "1 H at 1.63 to 1.75 Å (bonded to another atom), 1 I at 1.80 Å and 1 Rb at 2.88 to 2.99 Å", "O3, O5, O8 and O17": "1 H at 1.00 to 1.01 Å, 1 I at 1.92 to 1.93 Å and 1 Rb at 2.93 to 3.10 Å", "O7": "2 I at 1.83 and 2.48 Å (128° apart) and 2 Rb at 3.19 and 3.35 Å", "O9 and O14": "1 I at 1.81 Å and 1 Rb at 3.10 to 3.44 Å", "O10 and O15": "1 H at 1.68 to 1.72 Å (bonded to another atom) and 1 I at 1.80 Å", "O11": "1 I at 1.81 Å and 1 Rb at 3.49 Å", "O12, O13 and O16": "2 I (1 at 1.82 to 1.83 and 1 at 2.37 to 2.49 Å) (138 to 149° apart) and 1 Rb at 3.00 to 3.09 Å"}, "shortest_distances_of_other_pairs_Å": {"Rb–Rb": 3.87}, "lowest_mixture_of_other_formulas": [{"formula": "HI3O8", "space_group": "P2_1/c", "share_of_atoms": 0.533, "formation_energy_eV_per_atom": -0.328, "structure_is_from": "the Materials Project"}, {"formula": "RbIO3", "space_group": "R3m", "share_of_atoms": 0.333, "formation_energy_eV_per_atom": -1.006, "structure_is_from": "the Materials Project"}, {"formula": "H2O", "space_group": "Cmc2_1", "share_of_atoms": 0.133, "formation_energy_eV_per_atom": -1.045, "structure_is_from": "the Materials Project"}], "energy_above_that_mixture_meV_per_atom": -12}, "measured": ["Measured at an unlisted temperature: a = 7.494 Å, b = 7.577 Å, c = 8.231 Å, α = 77.88°, β = 84.74° and γ = 82.72° (Xu et al., Inorganic Chemistry, 2014; COD 4337410). The relaxed volume is 0.3% larger. In the measured cell, the relaxed fractional coordinates put every atom but H within 0.07 Å of its measured place, and every H within 0.20 Å. A measured place of H is often rough, above all where it was found with X-rays, which hardly see H and put it too near the atom that it is bonded to.", "Measured: volume 15.07 Å³/atom (293 K, diffraction)."], "structure": {"cell": {"a": 7.482, "b": 7.591, "c": 8.245, "alpha": 77.96, "beta": 85.04, "gamma": 82.76}, "sites": [["Rb", "1a", 0, 0, 0], ["Rb", "1a", 0.2767, 0.63, 0.3044], ["H", "1a", 0.1271, 0.8703, 0.6398], ["H", "1a", 0.1652, 0.3113, 0.6815], ["H", "1a", 0.5654, 0.2275, 0.4782], ["H", "1a", 0.7156, 0.4057, 0.8189], ["I", "1a", 0.2992, 0.5148, 0.8151], ["I", "1a", 0.4918, 0.1343, 0.2321], ["I", "1a", 0.5409, 0.9434, 0.8007], ["I", "1a", 0.7482, 0.6876, 0.4878], ["I", "1a", 0.7844, 0.5016, 0.0652], ["I", "1a", 0.9771, 0.1483, 0.4664], ["O", "1a", 0.0022, 0.5773, 0.0563], ["O", "1a", 0.0472, 0.355, 0.5002], ["O", "1a", 0.1034, 0.0015, 0.6488], ["O", "1a", 0.1792, 0.6534, 0.6457], ["O", "1a", 0.2297, 0.287, 0.7861], ["O", "1a", 0.2734, 0.0584, 0.2426], ["O", "1a", 0.3763, 0.7886, 0.9009], ["O", "1a", 0.4482, 0.2426, 0.4249], ["O", "1a", 0.4534, 0.3532, 0.0944], ["O", "1a", 0.5212, 0.4798, 0.7162], ["O", "1a", 0.5509, 0.851, 0.4999], ["O", "1a", 0.5955, 0.0179, 0.985], ["O", "1a", 0.6788, 0.6124, 0.308], ["O", "1a", 0.7409, 0.7832, 0.7954], ["O", "1a", 0.7581, 0.1626, 0.5759], ["O", "1a", 0.8251, 0.2812, 0.2043], ["O", "1a", 0.8308, 0.3875, 0.8754], ["O", "1a", 0.9103, 0.8381, 0.3819]], "relaxed_in": "r²SCAN", "before_relaxation": {"source": "a measured one from the Crystallography Open Database", "space_group": "P1", "cell": {"a": 7.494, "b": 7.577, "c": 8.231, "alpha": 77.88, "beta": 84.74, "gamma": 82.72}, "sites": [["Rb", "1a", 0, 0, 0], ["Rb", "1a", 0.2805, 0.6392, 0.3003], ["H", "1a", 0.1204, 0.8994, 0.6294], ["H", "1a", 0.1737, 0.3081, 0.6969], ["H", "1a", 0.5429, 0.2276, 0.478], ["H", "1a", 0.7433, 0.4116, 0.8102], ["I", "1a", 0.3004, 0.5162, 0.812], ["I", "1a", 0.4902, 0.1425, 0.2344], ["I", "1a", 0.5411, 0.9475, 0.8037], ["I", "1a", 0.7498, 0.694, 0.4818], ["I", "1a", 0.7885, 0.5024, 0.0578], ["I", "1a", 0.9776, 0.1544, 0.4661], ["O", "1a", 0.0046, 0.5802, 0.0474], ["O", "1a", 0.048, 0.3607, 0.4951], ["O", "1a", 0.1032, 0.0084, 0.6437], ["O", "1a", 0.1813, 0.6584, 0.6418], ["O", "1a", 0.23, 0.2907, 0.7849], ["O", "1a", 0.2721, 0.0665, 0.2456], ["O", "1a", 0.3772, 0.7948, 0.9027], ["O", "1a", 0.4479, 0.2486, 0.4249], ["O", "1a", 0.4549, 0.3574, 0.0947], ["O", "1a", 0.5191, 0.4829, 0.711], ["O", "1a", 0.5538, 0.8568, 0.4965], ["O", "1a", 0.5955, 0.0247, 0.9847], ["O", "1a", 0.6828, 0.616, 0.3041], ["O", "1a", 0.7418, 0.7877, 0.7976], ["O", "1a", 0.7597, 0.1701, 0.576], ["O", "1a", 0.827, 0.282, 0.1984], ["O", "1a", 0.8357, 0.3896, 0.8668], ["O", "1a", 0.9156, 0.8422, 0.3796]]}}, "notes_on_the_results": {"notes": ["DFT reaches this structure both by itself and after a learned potential has taken the relaxation's first steps. No distortion of lower symmetry was looked for, except any that an order of spins or orbitals brings, so the crystal may be unstable against one.", "Through its 3 to 4 O, each I shares corners with 1 to 2 I (I–O–I 128 to 149°). That count leaves out Rb.", "The relaxed crystal is itself among the listed phases, one from the Materials Project, and the Materials Project or the COD lists a sample in its space group.", "No moments survive from a start with parallel spins.", "The band gap is direct, at a point near k = (0.3, 0.3, −0.17). Here k is in the reciprocal axes of the conventional cell."]}, "run_times": {"relaxation_and_ground_state": ["The learned potential PET-MAD, first guess at the structure, which DFT may not use (30 atoms): 23 s on 4 vCPUs (AMD EPYC).", "Our DFT code, r²SCAN single point, 3 runs (30 atoms): from 24 s (3×3×3 k-mesh, spin-polarised) to 34 s (90 k-points) on 16 vCPUs (AMD EPYC), summing to 83 s.", "Our DFT code, r²SCAN single point (30 atoms, 18 k-points): 53 s on 4 vCPUs (AMD EPYC).", "Our DFT code, r²SCAN relaxation, 2 runs (30 atoms): 26 s (3×3×3 k-mesh, 9 steps) and 29 s (18 k-points, 10 steps) on 16 vCPUs (AMD EPYC).", "Our DFT code, r²SCAN single point with band energies, 3 runs (30 atoms, 3×3×3 k-mesh): from 19 s (bands at 31 k-points) to 48 s (bands at 115 k-points) on 16 vCPUs (AMD EPYC), summing to 92 s.", "Our DFT code, r²SCAN+SOC single point with band energies (30 atoms, 18 k-points, bands at 15 k-points): 42 s on 16 vCPUs (AMD EPYC).", "Together these used 78 vCPU-minutes."]}}